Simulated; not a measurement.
{"property": "migration barrier of a dopant or an impurity", "host": "La2O3", "host_structure": "hexagonal", "guest": "Co", "defect": "interstitial Co", "charge": 1, "unpaired_electrons": 2, "choice_of_charge": "A rough first look in r²SCAN tried the charges +3, +2, +1 and 0. This one was taken as the lowest of those over part of the gap. It needn't be the stable one at a given Fermi level.", "definition": "The highest point of the lowest path that was found on which the guest can travel without end in at least one direction, counted from the defect's lowest form (a form is a relaxed local minimum), at a fixed charge and spin. As for diffusion in equilibrium, the path needn't pass through that form, though a guest that starts there has to get out of it first. The guest may take a host atom's site while that atom stays beside it (within 3.3 Å for the lowest form, unless the path has a lower one, and about 4.7 Å on the way, or 0.3 Å more in the larger cell). It leaves out the energy to form the defect, and any trapping at others.", "method": "Plane-wave PAW DFT in our DFT code, on the host's r²SCAN lattice, with the supercell fixed and all atoms free. Forms were relaxed from many starts and joined by climbing-image elastic bands, in r²SCAN at 420 eV, in 90 sites with one mean-value k-point. The search then went on from its low forms and hops in 240 sites with the Γ point. In all it took 90 relaxations and 44 bands in r²SCAN. r²SCAN's barrier is from single points on the deciding structures, at 520 eV with one mean-value k-point. HSE06's adds to each of those the change from r²SCAN to HSE06 in the 90-site cell, where both relaxed the forms and the bands. HSE06 had no search of its own. The number of unpaired electrons was held, and a path on which it changes could be lower. A charged cell has a uniform background, and no correction, which would nearly cancel in a barrier. There is no zero-point, thermal, spin–orbit or added dispersion term.", "known_errors": "Against measured barriers of interstitials, r²SCAN missed 13 in covalent semiconductors, mostly silicon, by 0.11 eV on average (at worst 0.75 too low); 5 of H, Li and He in TiO₂, SnO₂ and In₂O₃ by 0.42 eV on average (at worst 1.15 too low); and 10 loosely measured ones, most in nitrides, by 0.43 eV on average (at worst 1.15 too low). HSE06 did about as well. None was of a halogen or in HfO₂, ZrO₂ or Al₂O₃, and a measured barrier can include trapping or be along a harder direction. The search can miss a lower form or path. A second one, with other random starts and twice the effort, moved 3 of 97 barriers by over 0.1 eV. VASP, on the same structures, came within 0.02 eV of 18 r²SCAN barriers of closed-shell defects in hosts with a gap, on average, and 0.11 at worst.", "migration_barrier_eV": {"r2SCAN": 0.95, "HSE06": 0.96}, "r2SCAN_barrier_is_for_travel": "within the (0 0 1) plane", "directions": {"about": "These are r²SCAN's as relaxed, and those by extent count from form A. Directions and planes are in the conventional cell, and stand for their equivalents, which together may span more dimensions than one path does. All but the lowest had a lighter search, and so are upper bounds.", "r2SCAN_barriers_by_extent_of_travel_eV": {"within the (0 0 1) plane": 0.95, "in all three dimensions": 1.33}}, "path": {"about": "Structures and energies here are r²SCAN's as relaxed, before the final single points, and energies count from form A. A letter stands for all of a form's copies by symmetry, and a hop may be taken either way. Up to five of the lowest forms are listed, with those on the path. Other atoms than those named may lie well off their sites.", "forms": {"A": {"r2SCAN_energy_eV": 0.0, "is": "Co between the sites. Nearest to the guest are 6 O at 2.29 to 2.31 Å."}, "B": {"r2SCAN_energy_eV": 0.88, "is": "Co between the sites. Nearest to the guest are 2 O at 1.76 Å."}, "C": {"r2SCAN_energy_eV": 0.95, "is": "Co between the sites. Nearest to the guest are 2 O at 1.72 to 1.76 Å."}, "D": {"r2SCAN_energy_eV": 1.2, "is": "Co between the sites. Nearest to the guest are 3 O at 1.83 to 1.97 Å."}, "E": {"r2SCAN_energy_eV": 1.26, "is": "Co between the sites. Nearest to the guest are 2 O at 1.93 to 1.94 Å and 2 O at 2.31 Å."}}, "hops": [{"hop": 1, "between": ["A", "B"], "largest_moves": "Co by 2.0 Å", "r2SCAN_energies_along_it_eV": [0.0, 0.17, 0.48, 0.78, 0.95, 0.88], "is_the_highest": true, "its_moments_or_occupations_change_on_the_way": true}], "a_sequence_of_hops_that_repeats": [1, 1], "at_the_highest_saddle": "Nearest to the guest are 2 O at 1.80 to 1.83 Å."}, "r2SCAN_as_relaxed_by_sites_in_the_supercell_eV": {"90": 0.98, "240": 0.95, "90, for the larger cell's form and saddle": 0.98}, "structures": {"about": "The cells are the host's r²SCAN ones. The atoms are those within 4.5 Å of the guest, in Å from it, as r²SCAN relaxed them. The saddle needn't lie beside the lowest form.", "space_group": "P-3m1 (164)", "conventional_cell_ang": [[3.936, 0.0, 0.0], [-1.968, 3.408, 0.0], [0.0, 0.0, 6.124]], "supercell_ang": [[15.743, 0.0, 0.0], [-7.872, 13.634, 0.0], [0.0, 0.0, 18.372]], "lowest_form": ["Co 0.00 0.00 0.00", "O 0.00 -2.12 -0.88", "O 1.84 1.07 -0.88", "O 1.84 -1.06 0.90", "O -1.84 1.06 -0.88", "O -1.85 -1.06 0.90", "O 0.00 2.13 0.90", "La 2.03 -1.17 -1.67", "La -2.04 -1.17 -1.66", "La 0.00 -2.34 1.68", "La 0.00 2.35 -1.66", "La 2.03 1.18 1.68", "La -2.03 1.18 1.68", "O 0.00 0.01 -3.25", "O -0.01 0.01 3.26"], "highest_saddle": ["Co 0.00 0.00 0.00", "O 0.38 -1.12 1.35", "O 0.37 0.84 -1.58", "O -1.20 1.98 0.81", "La 0.59 1.20 2.26", "La 0.53 -1.56 -2.12", "O -1.34 -2.47 -0.91", "La -1.57 2.19 -1.64", "O 2.34 2.09 0.95", "La -1.53 -2.53 1.58", "O 2.32 -2.43 -0.89", "La 2.45 2.10 -1.51", "O -1.67 -0.03 3.24", "O -3.42 0.99 -0.89", "O -1.74 -0.35 -3.22", "La 2.42 -2.42 1.55", "O -3.41 -1.32 0.90", "La -3.34 0.96 1.55", "La -3.38 -1.32 -1.55", "O 2.61 -0.09 3.14", "O 2.65 -0.31 -3.13"]}, "warnings_in_any_run_including_those_set_aside": {"cutoff_below_recommended": "The cutoff of 420 eV is below the recommended 500 eV.", "changed_orbitals": "An atom's p, d or f electrons moved to other orbitals or atoms between two SCF runs.", "changed_spin": "The magnetic moment of an atom or the cell changed by 0.3 Bohr magnetons between two SCF runs.", "neb_electronic_states": "The barrier may be based on energies from two different electronic states.", "neb_end_point": "The first end point is at least 0.918 eV higher than another geometry on the same side of the energy maximum, so the barrier from this end point is underestimated."}, "run_times": ["a first look at one charge, with several r²SCAN relaxations side by side, in our DFT code (91 atoms): 830 s on 16 vCPUs (AMD EPYC).", "a stretch of the search, which is many r²SCAN relaxations and elastic bands, in our DFT code, 6 runs (91 to 241 atoms): 3,376 to 6,932 s each on 16 vCPUs (AMD EPYC).", "r²SCAN single point, in our DFT code, 4 runs (91 atoms): 18 to 37 s each on 16 vCPUs (AMD EPYC).", "a stretch of the search, which is many r²SCAN relaxations and elastic bands, in our DFT code, 2 runs (241 atoms): 2,695 to 6,422 s each on 32 vCPUs (AMD EPYC, Intel Xeon).", "r²SCAN single point, at the higher cutoff and on the finer mesh, in our DFT code, 2 runs (241 atoms): 261 to 336 s each on 16 vCPUs (AMD EPYC).", "relaxations in r²SCAN and then in HSE06, in our DFT code (91 atoms): 350 s on 16 vCPUs (AMD EPYC).", "elastic bands in r²SCAN and then in HSE06, with their ends' relaxations, in our DFT code (91 atoms): 1,736 s on 16 vCPUs (AMD EPYC).", "elastic bands in r²SCAN and then in HSE06, with their ends' relaxations, in our DFT code (91 atoms): 1,454 s on 32 vCPUs (AMD EPYC).", "HSE06 single point, in our DFT code (91 atoms): 354 s on 16 vCPUs (AMD EPYC)."]}